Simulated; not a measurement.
{"formula": "GdNi", "space_group": "Cmcm", "property": "relaxed structure and ground state", "method": {"name": "PBEsol", "program": "dft", "in_general": "The crystal is relaxed with density functional theory in a plane-wave PAW code, using PBEsol, a GGA functional, with spin. DFT starts from a learned potential's guess (PET-MAD or PET-OMat) where that lies near the starting structure, and from the starting structure too where the guess goes far. A few collinear magnetic orders are tried wherever a moment survives, and the relaxation keeps the starting symmetry unless such an order lowers it. All this is at 0 K, for perfectly ordered crystals, without zero-point energy, spin–orbit coupling, a Hubbard U or long-range dispersion forces."}, "structure": {"cell": {"a": 3.679, "b": 10.128, "c": 4.177}, "sites": [["Gd", "4c", 0, 0.1388, 0.25], ["Ni", "4c", 0, 0.4273, 0.25]], "relaxed_in": "PBEsol", "starting_structure": "a measured one from the Crystallography Open Database", "before_relaxation": {"space_group": "Cmcm", "cell": {"a": 3.778, "b": 10.365, "c": 4.221}, "sites": [["Gd", "4c", 0, 0.14, 0.25], ["Ni", "4c", 0, 0.428, 0.25]]}}, "values": {"volume_Å3_per_atom": 19.45, "density_g_per_cm3": 9.22, "formation_energy_eV_per_atom": -0.391, "band_gap_eV": 0.0, "magnetic_order": "antiferromagnetic", "net_spin_moment_μB_per_formula_unit": 0.0, "largest_atomic_spin_moment_μB": 6.96}, "measured": ["Measured at an unlisted temperature: a = 3.778 Å, b = 10.365 Å and c = 4.221 Å (Blanco et al., Journal of Physics: Condensed Matter 4, 8233, 1992; COD 1539780). The relaxed volume is 5.8% smaller. In the measured cell, the relaxed fractional coordinates put every atom within 0.02 Å of its measured place."], "notes_on_the_results": {"notes": ["Relaxed GdNi: space group Cmcm, 4 atoms in the primitive cell, 19.45 Å³ per atom, 9.22 g/cm³", "Neighbours: Gd has 7 Ni (2 at 2.82, 4 at 2.86 and 1 at 2.92 Å) and 8 Gd (2 at 3.50, 4 at 3.58 and 2 at 3.68 Å). Ni has 2 Ni at 2.56 Å (110° apart) and 7 Gd (2 at 2.82, 4 at 2.86 and 1 at 2.92 Å).", "Formation energy: −0.391 eV per atom, from hcp Gd (space group P6_3/mmc, antiferromagnetic in PBEsol, unlike the real metal) and ferromagnetic fcc Ni (space group Fm-3m).", "Magnetism: antiferromagnetic, with no net moment. Spins are opposed in all of the Gd–Gd pairs at 3.50 Å and in half at 3.58 Å. The spins form (110) layers 1.0 to 2.5 Å apart, two up and two down. The moments within atomic spheres, whose radii are about 0.4 of each atom's shortest bond and so grow with it, are Gd ±6.96, Ni ±0.03 μB.", "This is the lowest state found from nine collinear starts. On the structure relaxed from parallel spins, rougher runs with fewer k-points give the states these energies in meV per Gd, by the share of Gd–Gd pairs that are opposed: this order (all at 3.51 Å, half at 3.58 Å and all at 3.69 Å), −5.3; half at 3.51 Å, half at 3.58 Å and all at 3.69 Å, −2.7; parallel, 0; half at 3.51 Å, half at 3.58 Å and none at 3.69 Å, +2.0. With each relaxed and with the full k-points, this state lies 4.8 meV per Gd below parallel spins. The list leaves out further states, from +2.7 up.", "Band gap (PBEsol): none, so it is a metal. The density of states at the Fermi level, averaged over about 0.1 eV, is 0.73 per eV per atom."]}, "run_times": {"this_calculation": ["PBEsol single point, 15 runs (spin-polarised): from 4 s (4 atoms, 120 k-points) to 36 s (8 atoms, 240 k-points, light settings) on 4 vCPUs, summing to 3.7 min.", "PBEsol single point (8 atoms, 1,440 k-points, spin-polarised): 18 s on 16 vCPUs (AMD EPYC).", "PBEsol relaxation (4 atoms, 480 k-points, spin-polarised, 6 steps): 21 s on 4 vCPUs (Intel Xeon).", "PBEsol relaxation, 3 runs (spin-polarised): from 23 s (4 atoms, 2,880 k-points, 7 steps) to 1.7 min (4 atoms, 3,000 k-points, 6 steps) on 16 vCPUs (AMD EPYC), summing to 2.7 min.", "PBEsol single point with band energies (8 atoms, 1,440 k-points, bands at 416 k-points, spin-polarised): 53 s on 16 vCPUs (Intel Xeon).", "Together these used 78 vCPU-minutes."]}}